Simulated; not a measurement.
{"formula": "HfNi4Rh", "space_group": "F-43m", "property": "optical response and colour of a metal", "method": {"name": "r²SCAN", "program": "dft", "known_error": "In our tests on 21 metals, its reflectance near 633 nm missed the measured one by 4 percentage points in the median, but by 19 to 28 in copper, TiN and AuAl₂, and in an earlier test by 38 in VN."}, "notes": ["The spectrum is that of independent particles, without local fields or spin–orbit coupling. The free electrons' damping isn't calculated, but taken as 0.1 eV. The transitions between bands are smeared by 0.1 eV, and their lifetimes, which would smooth peaks and dips, are left out.", "A reflectance is a flat surface's at normal incidence, and the colour is that of its mirror reflection in daylight. They and ε are means over polarisations. The film is free-standing and has that mean ε, and the sunlight is AM1.5G. The sphere is far smaller than the wavelength, and a value for a range is a mean over photon energy. The dip is the lowest clear local minimum from 390 to 750 nm, and its place is only rough.", "These are the figures of the magnetic order that is given, and can change much with that order. The plasma energy and colour can be far off if the moments are false.", "The lowest plasmon is taken as the first energy at which ε₁ rises through zero with an ε₂ under 2, or under 5 if that zero is sharp. The strongest peak of energy loss can lie far higher. Over 8 eV ε₁ often grazes zero, so the plasmon can be many eV wide, and another zero could have counted. Its energy hasn't been tested against measurement.", "The remaining notes are on the crystal's structure and ground state.", "The magnetic orders were compared without spin–orbit coupling, which is strong on Rh, and can change which is lowest."], "caution": "The crystal's structure or ground state is in some doubt; see the notes after the results.", "values": {"unscreened_plasma_energy_of_free_electrons_eV": 3.12, "lowest_plasmon_eV": 9.46, "interband_onset_eV": null, "reflectance_percent": {"450 nm": 59, "550 nm": 61, "633 nm": 61, "650 nm": 62}, "permittivity_at_633_nm": {"ε1": -5.9, "ε2": 24}, "dip_in_reflectance": {"wavelength_nm": 580, "reflectance_percent": 58}, "interband_ε2": {"0.5 eV": 94, "0.75 eV": 92, "1 eV": 62, "1.25 eV": 45, "1.5 eV": 35, "2 eV": 23, "3 eV": 11, "5 eV": 9.3}, "plasmonic_quality_−ε1/ε2_at_633_nm": 0.25, "colour_CIELAB": {"L*": 82, "a*": -2, "b*": 3, "C*": 3}, "sunlight_absorbed_by_an_opaque_piece_percent": 35, "daylight_through_a_10_nm_film_percent": 19, "absorption_of_a_small_sphere_in_water_um2_per_um3": {"400 to 700 nm": 16, "700 to 1350 nm": 3.6}, "mean_interband_ε2_from_800_to_2500_nm": 66}, "structure": {"cell": {"a": 6.685}, "sites": [["Hf", "4a", 0, 0, 0], ["Ni", "16e", 0.6236, 0.6236, 0.6236], ["Rh", "4c", 0.25, 0.25, 0.25]], "relaxed_in": "r²SCAN", "starting_structure": "a calculated one from the Alexandria database"}, "ground_state": {"method": "r²SCAN", "program": "dft", "energy_above_hull_meV_per_atom": 11, "magnetic_order": "ferromagnetic"}, "notes_on_the_results": {"notes": ["The mean ε₁ first rises through zero at 0.31 eV, but with an ε₂ of 134 that is too damped to count as a plasmon. The lowest zero that is sharp, or has little loss, is the plasmon at 9.46 eV.", "Up to 8 eV, the mean ε₂ of the transitions between bands has a local peak of 17 at 3.5 eV. It is already over 1 at 0.3 eV, the lowest energy that is looked at, so no onset is given. A clear window, in which it stays under 1 just above the plasmon, is looked for only where the plasmon lies under 5 eV.", "Between 0.5 and 5 eV, a small sphere of it in water absorbs with its most prominent peak at 3.04 eV, where its cross-section for each volume is 30 μm² per μm³ and ε is −1.7 + 10i. By 5 eV that cross-section has risen further, to 57. The sphere's plasmon needs ε₁ near −3.5 and a small ε₂.", "The remaining notes are on the crystal's structure and ground state.", "DFT often gives a metal weak moments that the real one lacks, so this one's may not be real."]}, "run_times": {"this_property": ["r²SCAN single point with independent-particle optics (6 atoms, 12×12×12 k-mesh, 115 bands, k·p interpolation between the k-points, spin-polarised): 2.4 min on 4 vCPUs (Intel Xeon)."]}}